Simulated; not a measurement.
{"formula": "AgGaTeS", "space_group": "I2_12_12_1", "property": "surface energy and band edges", "of": {"face": "(1 0 1)", "terminations": ["Te, with Ga at 0.59 Å beneath it as cut", "Ag, with S at 0.82 Å beneath it as cut"]}, "method": {"name": "r²SCAN+rVV10 on a slab, with HSE06 for the band edges that are marked so", "program": "dft", "known_error": "In our tests on ten faces, ionisation energies were on average 0.4 eV off in HSE06 and 0.8 in r²SCAN, and up to 1.1 and 1.7 too low (MgO), and seven faces' affinities 0.3 and 0.4 eV off on average, and up to 0.9 and 1.2; the surface energy is untested."}, "notes": ["The cut breaks 5.1 Ag–Te (2.79 Å), 2.5 Ag–S (2.58 Å) and 2.5 Ga–S (2.31 Å) bonds per nm², for the two new faces together.", "The slab's two sides differ, so its energy and stress are their means, and any pair of numbers is in the order of the terminations.", "The slab is bare and stoichiometric. A learned potential (PET-OMat) chose its cut and starting positions, from which r²SCAN+rVV10 relaxed it, with its middle held. A reconstruction may have been missed.", "The values leave out spin–orbit coupling.", "The remaining notes are on the crystal's structure and ground state.", "r²SCAN+rVV10 puts Cu's and Ag's filled d levels too high, so such a compound's gap is typically 0.6 to 1.1 eV too narrow, and can close."], "caution": "Some of these results are doubtful; see the notes after them.", "structure": {"cell": {"a": 5.803, "b": 6.272, "c": 11.094}, "sites": [["Ag", "4c", 0, 0.25, 0.0898], ["Ga", "4c", 0, 0.25, 0.6168], ["Te", "4a", 0.2521, 0, 0.25], ["S", "4b", 0.25, 0.5513, 0]], "relaxed_in": "r²SCAN+rVV10", "starting_structure": "a calculated one from the Open Quantum Materials Database", "slab": {"atoms": 32, "thickness_A": 20.6, "surface_cell": {"a": 6.27, "b": 7.0, "gamma": 116.6}}}, "values": {"mean_surface_energy_J_per_m2": 0.49, "ionisation_energy_eV": [5.51, 5.48], "electron_affinity_eV": [4.45, 4.42], "ionisation_energy_hse06_eV": [5.83, 5.77], "electron_affinity_hse06_eV": [4.24, 4.18], "mean_tensile_surface_stress_averaged_over_directions_N_per_m": 0.1, "outer_atoms_move_out_from_slab_middle_A": [{"Te": 0.01}, {"Ag": -0.96}]}, "ground_state": {"method": "r²SCAN+rVV10", "program": "dft", "energy_above_hull_meV_per_atom": 34, "magnetic_order": "none"}, "notes_on_the_results": {"notes": ["Relaxing moves Ag atoms by up to 1.0 Å, so the values are of a face that has rearranged, and may no longer end as it was cut."]}, "run_times": {"this_property": ["The learned potential PET-OMat, first guess at the structure, which DFT may not use (8 atoms): 8 s on 4 vCPUs (AMD EPYC).", "The learned potential PET-OMat, screening and relaxations of candidate slabs, 3 runs (at most 128 atoms): from 64 s (1 face) to 5.2 min (14 faces) on 16 vCPUs, summing to 7.4 min.", "r²SCAN+rVV10 single point, 9 runs (cell with vacuum): from 12 s (24 atoms, 9 k-points) to 23 s (40 atoms, 9 k-points) on 16 vCPUs (AMD EPYC), summing to 2.6 min.", "r²SCAN+rVV10 single point, 6 runs: from 10 s (8 atoms, 54 k-points) to 24 s (24 atoms, 4 k-points, cell with vacuum) on 4 vCPUs (AMD EPYC), summing to 1.7 min.", "r²SCAN+rVV10 relaxation in a fixed cell, 6 runs (9 k-points, cell with vacuum): from 24 s (32 atoms, 5 steps) to 53 s (40 atoms, 7 steps) on 16 vCPUs (AMD EPYC), summing to 3.4 min.", "r²SCAN+rVV10 single point with band energies, 3 runs (cell with vacuum): from 40 s (32 atoms, 12 k-points, bands at 20 k-points) to 66 s (40 atoms, 9 k-points, bands at 20 k-points) on 16 vCPUs (AMD EPYC), summing to 2.6 min.", "r²SCAN+rVV10 single point with band energies, 2 runs (8 atoms, bands at 1 k-point): 8 s (32 k-points) and 9 s (75 k-points) on 4 vCPUs (AMD EPYC).", "HSE06 single point with band energies (8 atoms, 75 k-points, bands at 3 k-points): 38 s on 16 vCPUs (Intel Xeon).", "HSE06 single point, 3 runs (24 atoms, cell with vacuum): from 31 s (4 k-points) to 1.7 min (6 k-points) on 16 vCPUs, summing to 2.8 min.", "Together these used 5.3 vCPU-hours.", "These runs were for 3 cuts of its faces together."]}}